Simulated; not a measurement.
{"formula": "NbPtSe4", "space_group": "Cm", "property": "orbital make-up of the electronic states", "method": {"name": "r²SCAN+rVV10, with Löwdin's projections of the states", "program": "our DFT code", "known_error": "In our tests on 61 crystals, our DFT code and VASP agreed within 0.05 eV on a centre and 1 point on a share nine times in ten, but another choice of orbitals often changes a share by 10 to 60% of itself, and typically moves a centre by 0.1 eV, or by 0.3 for an early metal's d and 0.7 for a metal's p."}, "notes": ["Our DFT code projects the states on free atoms' orbitals, made orthogonal by Löwdin's method, and our own script averages over energy, so counts and shares are approximate.", "A shell's centre is the mean energy of the middle 80% of its filled states, over all its element's atoms, and its marks are the means around their 10% and 90% points. Its count includes its share of the bonds, so a formally empty shell has one too.", "Energies are from the Fermi level, and states are counted down to −12 eV, or −17 for Nb 4d and Se 4p. A shell may have gaps between its marks, so its centre is a mean and needn't be a level. Weight in a distant band can pull a mark far out, and the centre too.", "Densities of states are of both spins, and are converged to about 5%, except beside narrow peaks and in dips. Those at the Fermi level are averaged over about 0.1 eV, so beside a steep edge they take in its tail.", "The rest of the states lies in shells that aren't named, such as most elements' outer s, or in no orbital, as between the atoms. Most metals' empty p shells aren't projected on, so their neighbours' counts and shares take in part of that weight.", "These states are calculated without spin–orbit coupling, which would split Pt 5d and Se 4p."], "values": {"filled_shells": {"Pt 5d": {"electrons_per_atom": 8.5, "centre_eV": -4.83, "lower_mark_eV": -6.4, "upper_mark_eV": -2.5}, "Nb 4d": {"electrons_per_atom": 4.0, "centre_eV": null, "lower_mark_eV": null, "upper_mark_eV": -0.8}, "Se 4p": {"electrons_per_atom": 4.3, "centre_eV": -3.83, "lower_mark_eV": -6.4, "upper_mark_eV": -1.6}}, "states_at_the_fermi_level_per_eV_per_atom": 0.63, "mean_states_per_eV_per_atom_in_ranges_from_the_fermi_level": {"−1.5 to 0 eV": 0.25, "−0.3 to 0 eV": 0.52, "0 to 0.3 eV": 0.45, "0 to 1.5 eV": 0.75}, "shares_at_the_fermi_level_percent": {"Se 4p": 47, "Nb 4d": 25, "Pt 5d": 22, "the rest": 6}, "states_at_the_fermi_level_per_eV_per_atom_of_its_element": {"Pt 5d": 0.83, "Nb 4d": 0.96, "Se 4p": 0.45}}, "structure": {"cell": {"a": 12.764, "b": 3.563, "c": 6.043, "beta": 102.33}, "sites": [["Pt", "2a", 0, 0, 0], ["Nb", "2a", 0.4962, 0, 0.5841], ["Se", "2a", 0.1077, 0, 0.4089], ["Se", "2a", 0.391, 0, 0.1419], ["Se", "2a", 0.6358, 0, 0.9346], ["Se", "2a", 0.8561, 0, 0.6264]], "relaxed_in": "r²SCAN+rVV10", "starting_structure": "a calculated one from the Alexandria database"}, "ground_state": {"method": "r²SCAN+rVV10", "program": "our DFT code", "energy_above_hull_meV_per_atom": 105, "magnetic_order": "none"}, "notes_on_the_results": {"notes": ["Part of Nb 4d lies far down, among the s bands, which pull its lower mark down to −9.4 eV, and can pull its centre too, which comes out at −3.70 eV, so neither is given as a value.", "Within 1.5 eV of the Fermi level the density of states, per eV and atom and averaged over about 0.1 eV, is highest (1.16) at +1.40 eV. Unaveraged, it is under 0.002, as in a gap or a very light band, from about −0.73 to −0.43 eV."]}, "run_times": {"this_property": ["Our DFT code, r²SCAN+rVV10 single point with density of states (6 atoms, 600 k-points, 3,971-point k-mesh for the density of states): 73 s on 16 vCPUs (AMD EPYC)."]}}